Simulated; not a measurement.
{"material": "amorphous Zn₆₈In₂₄W₈ oxide", "family": "amorphous oxide semiconductors", "design": {"base": "Zn", "second": "W", "second_percent": 8, "third": "In", "third_percent": 24, "fourth": null, "fourth_percent": 0}, "nominal_atomic_percent": {"In": 10.53, "O": 56.14, "W": 3.51, "Zn": 29.82}, "method": "One cell of this glass, which learned potentials quenched from the melt and DFT then relaxed. One cell's values scatter about the glass's. Springs kept the hot anions from pairing. So fast a quench leaves more disorder than a real glass has, and the composition may really crystallise or unmix. VASP then calculated the cells in r²SCAN+rVV10 at one k-point, without spin. A cell counts as relaxed if no force is over 0.15 eV/Å. A learned potential proposes how the ions follow a strain or a field, and directions in which it slides are pinned. That can leave one cell's modulus a fifth too high. The moduli are Voigt's averages, an upper bound. Neighbours are counted within 1.32 times the cation's usual distance to its three nearest anions, and their means are over the cations. The mean bond length averages each kind of bond's median. The formation energy is from the elements' crystals and molecules, whose runs had their own cutoff and k-meshes, with no correction. The electrons' responses are plain r²SCAN's. The spectrum is of independent electrons on a finer mesh, with the empty bands raised by HSE06's shift. Tauc's line is fitted where α is 30,000 to 200,000 per cm, and no gap is given where it ends well below the cells' lowest transitions. The index is at 633 nm, from ε∞ in a finite field, with that spectrum's dispersion.", "check_against_measurements": {"summary": "Against measurements on dense films and bulk glasses of oxides and oxynitrides, this method's mean error, and its root-mean-square error in a change, were: density 1% low and 5% (45 cases); Young's modulus 18% low and 21% (29 cases); index 1% high and 3% (34 cases); dielectric constant κ 3% low and 37% (76 cases); Tauc gap 13% low and 23% (31 cases, and 1 with no value). Over amorphous materials of all sorts, they were 1% high and 2% for 50 bond lengths, and 1% high and 13% for 53 coordination numbers. No formation energy or thermal conductivity was compared.", "properties": {"density": {"bar": "met", "least_change_taken_as_resolved": "12%"}, "Young's modulus": {"bar": "missed, with an error in a change of 21% (23% among films), against a bar of 11% and 64% for predicting no change", "least_change_taken_as_resolved": "26%"}, "refractive index": {"bar": "missed, with an error in a change of 4.1% among films, against a bar of 3.5% and 19% for predicting no change", "least_change_taken_as_resolved": "7%"}, "dielectric constant κ": {"bar": "missed, with an error in a change of 37% (45% among films), against a bar of 15% and 90% for predicting no change", "least_change_taken_as_resolved": "57%"}, "mean bond length": {"bar": "missed, with an error in a change of 2.7% among films, against a bar of 2% and 22% for predicting no change", "least_change_taken_as_resolved": "4%"}, "mean coordination number": {"bar": "missed, with an error in a change of 13% (15% among films), against a bar of 10% and 69% for predicting no change", "least_change_taken_as_resolved": "17%"}}}, "atoms_in_the_cell": {"In": 12, "O": 57, "W": 3, "Zn": 30}, "density_g_per_cm3": 6.182, "youngs_modulus_gpa": 76.021, "mean_coordination": 4.533, "mean_bond_length_angstrom": 2.025, "formation_energy_ev_per_atom": -1.682, "bulk_modulus_gpa": 68.786, "shear_modulus_gpa": 28.888, "failures": [], "structure_from_the_learned_potential": {"cubic_cell_side_angstrom": 10.919, "positions_angstrom": {"In": [[7.276, 8.211, 1.884], [10.433, 3.096, 10.826], [1.897, 4.007, 6.537], [4.873, 5.647, 0.557], [6.837, 5.466, 4.444], [4.573, 10.915, 1.217], [5.673, 2.669, 2.976], [2.794, 7.193, 7.919], [8.598, 0.671, 1.948], [3.068, 3.012, 1.086], [8.956, 8.431, 4.659], [1.047, 0.69, 1.488]], "O": [[1.233, 6.057, 9.01], [9.337, 6.722, 6.227], [0.457, 8.617, 9.649], [8.165, 9.825, 3.079], [5.152, 10.069, 10.238], [6.072, 6.572, 9.864], [1.856, 5.325, 4.776], [6.183, 1.339, 4.582], [6.861, 5.924, 6.564], [6.867, 9.376, 5.761], [2.702, 7.805, 2.811], [1.457, 0.791, 5.436], [5.309, 7.207, 1.839], [3.877, 1.468, 2.602], [4.639, 0.696, 7.173], [0.303, 7.518, 1.002], [10.134, 4.932, 3.348], [4.731, 6.557, 4.392], [2.457, 2.593, 7.968], [9.286, 1.515, 3.858], [3.282, 7.763, 9.857], [10.778, 4.438, 6.795], [7.31, 1.24, 9.568], [9.49, 6.809, 9.307], [6.402, 4.146, 0.086], [10.493, 2.445, 8.909], [7.88, 1.162, 6.981], [4.366, 1.768, 10.696], [10.095, 0.435, 0.535], [0.516, 10.431, 3.043], [9.836, 9.803, 5.894], [5.436, 3.994, 5.053], [1.306, 7.985, 6.713], [7.574, 7.223, 3.748], [2.266, 10.808, 8.727], [9.721, 10.377, 8.499], [3.347, 4.584, 10.627], [7.255, 4.061, 2.965], [8.345, 6.534, 1.07], [8.367, 3.934, 5.516], [10.694, 7.656, 3.73], [1.444, 2.649, 2.623], [5.469, 9.496, 2.61], [6.543, 1.165, 1.632], [8.1, 9.199, 0.178], [4.299, 4.275, 2.335], [8.421, 4.552, 8.363], [5.519, 3.525, 8.196], [4.642, 8.195, 7.42], [4.112, 9.233, 4.71], [7.252, 8.806, 8.477], [2.55, 10.268, 0.905], [3.128, 2.964, 5.164], [8.921, 2.9, 1.239], [1.425, 2.169, 0.029], [3.409, 5.25, 7.392], [10.769, 5.112, 0.231]], "W": [[9.096, 5.023, 6.77], [4.338, 8.024, 3.394], [0.103, 6.696, 10.197]], "Zn": [[7.898, 4.677, 1.189], [4.804, 2.177, 5.76], [0.072, 9.199, 7.56], [4.935, 9.813, 6.408], [6.528, 10.398, 4.087], [9.167, 3.35, 3.214], [7.83, 7.489, 9.991], [7.993, 1.871, 5.254], [3.672, 3.766, 8.962], [4.068, 0.484, 9.238], [5.093, 8.266, 9.398], [10.71, 0.169, 4.706], [8.221, 10.073, 7.133], [6.555, 7.749, 6.977], [0.852, 6.989, 5.158], [6.33, 1.798, 7.934], [6.694, 4.822, 9.177], [9.901, 9.767, 10.342], [9.065, 1.329, 8.558], [3.709, 4.727, 4.182], [2.446, 1.542, 3.988], [7.06, 10.268, 9.828], [5.204, 4.932, 6.792], [1.222, 1.502, 9.091], [0.943, 8.68, 2.466], [6.316, 2.237, 10.882], [0.922, 4.24, 3.471], [2.52, 0.758, 6.944], [9.99, 6.451, 2.214], [2.226, 9.308, 10.199]]}}, "structure_relaxed_by_dft": {"cubic_cell_side_angstrom": 10.886, "positions_angstrom": {"In": [[7.236, 8.2, 1.884], [10.43, 3.135, 10.788], [1.883, 3.961, 6.528], [4.789, 5.682, 0.506], [6.823, 5.438, 4.417], [4.557, 10.885, 1.234], [5.625, 2.673, 2.987], [2.8, 7.143, 7.898], [8.549, 0.656, 1.916], [3.046, 3.014, 1.097], [8.923, 8.384, 4.656], [1.052, 0.692, 1.495]], "O": [[1.21, 6.005, 8.918], [9.34, 6.706, 6.195], [0.487, 8.571, 9.576], [8.162, 9.792, 3.077], [5.136, 10.034, 10.221], [6.057, 6.553, 9.808], [1.839, 5.316, 4.784], [6.156, 1.337, 4.576], [6.882, 5.889, 6.554], [6.86, 9.324, 5.747], [2.669, 7.738, 2.806], [1.355, 0.91, 5.489], [5.266, 7.214, 1.812], [3.827, 1.468, 2.608], [4.636, 0.676, 7.161], [0.282, 7.554, 0.964], [10.069, 4.935, 3.316], [4.729, 6.545, 4.388], [2.462, 2.545, 7.95], [9.247, 1.503, 3.817], [3.291, 7.647, 9.879], [10.732, 4.384, 6.749], [7.306, 1.25, 9.547], [9.457, 6.759, 9.256], [6.33, 4.155, 0.092], [10.488, 2.464, 8.878], [7.881, 1.155, 6.948], [4.345, 1.763, 10.671], [10.085, 0.393, 0.566], [0.642, 10.433, 3.107], [9.814, 9.758, 5.881], [5.423, 3.975, 5.028], [1.353, 7.993, 6.678], [7.537, 7.198, 3.728], [2.262, 10.728, 8.695], [9.74, 10.381, 8.48], [3.286, 4.565, 10.584], [7.228, 4.031, 2.938], [8.295, 6.531, 1.039], [8.34, 3.92, 5.482], [10.653, 7.646, 3.701], [1.396, 2.666, 2.605], [5.448, 9.48, 2.631], [6.501, 1.166, 1.639], [8.085, 9.2, 0.199], [4.269, 4.287, 2.327], [8.408, 4.492, 8.351], [5.511, 3.486, 8.161], [4.636, 8.16, 7.418], [4.046, 9.211, 4.704], [7.266, 8.792, 8.461], [2.548, 10.224, 0.913], [3.121, 2.952, 5.142], [8.877, 2.886, 1.182], [1.423, 2.151, 0.025], [3.412, 5.205, 7.366], [10.773, 5.131, 0.271]], "W": [[9.06, 5.005, 6.752], [4.306, 8.001, 3.384], [0.118, 6.684, 10.131]], "Zn": [[7.85, 4.672, 1.173], [4.775, 2.161, 5.76], [0.117, 9.207, 7.52], [4.924, 9.764, 6.377], [6.526, 10.377, 4.09], [9.14, 3.332, 3.164], [7.82, 7.462, 9.988], [7.97, 1.89, 5.227], [3.669, 3.716, 8.942], [4.049, 0.49, 9.213], [5.084, 8.247, 9.386], [10.642, 0.184, 4.704], [8.226, 10.041, 7.121], [6.555, 7.709, 6.984], [0.848, 6.993, 5.141], [6.332, 1.772, 7.902], [6.683, 4.788, 9.15], [9.893, 9.725, 10.309], [9.057, 1.358, 8.523], [3.679, 4.731, 4.178], [2.374, 1.537, 3.988], [7.045, 10.252, 9.805], [5.208, 4.905, 6.775], [1.215, 1.459, 9.072], [0.94, 8.676, 2.453], [6.298, 2.249, 10.851], [0.904, 4.271, 3.459], [2.503, 0.725, 6.922], [9.964, 6.449, 2.168], [2.254, 9.233, 10.193]]}}, "run_times": ["melt and quench on the learned potential PET-MAD-S 1.6 (with VASP's single points, to correct its pressure), 6 runs (97 to 104 atoms): 4,547 to 5,988 s each on 16 vCPUs (AMD EPYC).", "r²SCAN+rVV10 relaxation in VASP, 6 runs (97 to 104 atoms): 940 to 13,131 s each on 16 vCPUs (AMD EPYC).", "r²SCAN response to a field in VASP, 4 runs (97 to 104 atoms): 3,195 to 4,042 s each on 16 vCPUs (AMD EPYC).", "r²SCAN+rVV10 force constants in VASP, 4 runs (97 to 104 atoms): 1,584 to 2,670 s each on 16 vCPUs (AMD EPYC).", "r²SCAN+rVV10 elastic constants in VASP, 6 runs (97 to 104 atoms): 2,442 to 5,599 s each on 16 vCPUs (AMD EPYC).", "HSE06 levels in VASP, 4 runs (97 to 104 atoms): 394 to 580 s each on 16 vCPUs (AMD EPYC).", "r²SCAN optical spectrum in VASP, 4 runs (97 to 104 atoms): 1,899 to 3,010 s each on 16 vCPUs (AMD EPYC, Intel Xeon)."]}